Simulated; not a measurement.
{"material": "amorphous Hf₆₇Zr₂₀Si₁₃ oxide", "nominal_atomic_percent": {"Hf": 22.33, "O": 66.67, "Si": 4.33, "Zr": 6.67}, "how_its_cells_were_made": "The learned potential PET-MAD-S 1.6 cooled 6 melts of about 100 atoms (starting temperature 4000 to 4500 K) at 88 to 99 K/ps, with its pressure corrected to DFT's, to 45% of their starting temperature, and then to 300 K in a few ps. VASP, in r²SCAN+rVV10 without spin, then relaxed each glass's atoms and volume at 0 K. Springs kept the hot anions from pairing. So fast a quench leaves more disorder than a real glass has, and the composition may really crystallise or unmix.", "cell": "Number 6 of 6. One cell's values scatter about the glass's.", "atoms_in_the_cell": {"Hf": 23, "O": 68, "Si": 4, "Zr": 7}, "structure": {"method": "A learned potential's quench, last relaxed in r²SCAN+rVV10 by our DFT code.", "cubic_cell_side_angstrom": 10.805, "positions_angstrom": {"Hf": [[10.53, 3.32, 3.27], [5.99, 2.8, 4.99], [8.26, 5.54, 5.8], [10.45, 2.52, 10.4], [1.52, 7.9, 0.72], [2.31, 7.62, 7.07], [0.71, 5.5, 5.51], [4.01, 10.69, 5.99], [4.37, 7.54, 1.98], [1.8, 2.9, 7.42], [10.35, 5.47, 0.88], [9.88, 9.03, 6.26], [8.54, 0.29, 9.94], [4.69, 4.64, 7.5], [10.0, 6.94, 8.47], [7.19, 5.15, 2.16], [6.68, 2.21, 1.04], [0.69, 0.91, 5.18], [3.22, 2.46, 10.47], [5.77, 1.51, 8.7], [6.68, 8.14, 4.53], [1.98, 8.97, 3.85], [8.75, 1.93, 6.94]], "O": [[9.87, 0.28, 6.33], [10.65, 6.99, 2.54], [8.0, 6.48, 3.76], [9.93, 4.57, 4.75], [1.63, 5.65, 0.85], [9.9, 1.48, 3.88], [7.4, 1.25, 5.33], [7.55, 0.27, 8.03], [6.35, 9.86, 3.37], [8.57, 6.78, 1.33], [9.11, 4.5, 2.26], [7.98, 9.44, 5.56], [10.8, 2.64, 6.52], [9.91, 6.96, 5.79], [2.76, 9.14, 5.79], [3.02, 3.4, 1.51], [0.26, 9.64, 4.68], [5.44, 9.2, 5.8], [5.04, 7.09, 3.96], [1.94, 9.71, 10.51], [6.02, 8.6, 9.23], [7.13, 4.23, 0.44], [5.56, 4.81, 5.55], [5.05, 10.63, 7.76], [9.81, 4.46, 10.03], [5.99, 5.33, 8.7], [8.75, 8.56, 7.94], [4.04, 3.45, 4.1], [2.33, 1.17, 6.62], [5.22, 2.77, 10.34], [3.33, 8.56, 8.39], [6.49, 3.46, 2.96], [0.48, 8.46, 7.62], [9.72, 1.54, 8.75], [1.46, 4.8, 3.36], [1.41, 2.47, 9.43], [8.22, 6.63, 9.64], [0.04, 7.1, 10.33], [7.04, 7.13, 6.25], [5.46, 9.3, 0.94], [2.38, 7.53, 2.5], [3.91, 9.46, 2.84], [0.91, 5.97, 7.5], [3.83, 5.55, 2.46], [7.79, 3.58, 5.88], [10.64, 0.53, 0.25], [1.42, 2.38, 3.93], [6.1, 6.72, 1.33], [7.61, 1.02, 2.35], [3.46, 7.74, 0.16], [8.96, 5.3, 7.64], [3.82, 6.26, 6.74], [0.98, 9.6, 1.97], [7.44, 2.8, 8.41], [8.64, 8.83, 3.2], [2.35, 4.27, 6.01], [2.41, 0.18, 4.17], [5.18, 2.6, 6.97], [2.26, 1.09, 1.2], [3.34, 3.68, 8.66], [4.94, 1.02, 1.91], [0.29, 3.45, 1.31], [3.86, 0.74, 9.69], [6.61, 0.64, 10.4], [8.52, 9.35, 0.05], [4.74, 1.12, 4.6], [1.97, 6.96, 4.99], [8.56, 2.06, 0.21]], "Si": [[9.11, 7.38, 2.77], [5.24, 10.27, 2.27], [2.42, 4.84, 2.03], [1.23, 10.72, 0.79]], "Zr": [[8.27, 0.13, 3.89], [3.26, 1.84, 3.18], [7.22, 7.93, 10.76], [7.72, 4.62, 9.29], [6.75, 9.19, 7.39], [3.82, 5.45, 4.65], [4.12, 9.5, 9.82]]}}, "density": {"method": "The volume that VASP's r²SCAN+rVV10 gave after the learned potential's quench.", "known_error": "It was 4% from the measured density (root mean square) in 45 oxide glasses and dense films.", "g_per_cm3": 7.82}, "thermal_conductivity": {"method": "Calculated by the harmonic theory of Allen and Feldman, in r²SCAN+rVV10 without spin, by our plane-wave PAW DFT code. That relaxed the cell's atoms again at its volume, to 0.003 eV/Å, and found its force constants by perturbation theory, at 500 eV and Γ. They were interpolated to 4×4×4 wavevectors, with the long-ranged forces of the Born charges. A mode's diffusivity sums its couplings to the others by the heat flux, and we gave that sum's delta function a Gaussian's standard deviation of 1.1 meV, which is four spacings of the lower half of the modes. The modes have Bose–Einstein statistics, and the structure is frozen at every temperature. Anharmonicity, the long free paths of sound waves, any electrons' heat and a film's interfaces are left out.", "known_error": "It usually reads low, and it failed its check on films. For about 55 bulk oxide glasses at room temperature, it gave a median 0.8 of the measured value, and 0.65 to 1.1 for eight in ten. About a quarter of those were measured as diffusivities, which we multiplied by our own heat capacities. For 19 oxide and nitride films the median was 0.8 too, but that range was 0.5 to 1.6, and it predicted the changes between one laboratory's films no better than assuming none. In–Zn and In–Ga–Zn oxides read 0.45 to 0.75, and no oxide of Hf or Zr could be checked. Other temperatures are nearly unchecked, and the cold values can be much lower still, as Si₃N₄'s was at 100 K.", "at_300_k_w_per_m_k": 0.819, "along_x_y_and_z_at_300_k_w_per_m_k": [0.838, 0.864, 0.756], "by_temperature_w_per_m_k": {"100 K": 0.396, "150 K": 0.552, "200 K": 0.671, "250 K": 0.757, "300 K": 0.819, "400 K": 0.898, "500 K": 0.943, "600 K": 0.97}}, "dielectric_response": {"method": "Perturbation theory in r²SCAN+rVV10 by our DFT code, on a shifted 2×2×2 mesh, with the ions' part from the harmonic modes at Γ. One soft mode can dominate that part in a cell.", "known_error": "These weren't themselves checked against measurements. In 356 oxide cells both constants were a median 2% above those of a method in VASP, whose static constant erred by about 25% against measured oxides. That one was 1.6 to 1.8 times too high for five of nine films with much La or Zr, and only 0.4 to 0.6 of the four highest measured constants, those of Nb₂O₅, SrTa₂O₆, LaLuO₃ and a bismuth borate.", "electronic_dielectric_constant": 4.21, "static_dielectric_constant": 17.4, "mean_born_charges_e": {"Hf": 4.97, "O": -2.43, "Si": 3.47, "Zr": 5.25}}, "run_times": ["r²SCAN+rVV10 relaxation, perturbation theory with a field and Allen–Feldman sums in our DFT code (102 atoms): 768 s on 16 vCPUs (AMD EPYC)."]}